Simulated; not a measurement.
{"formula": "Ni3Cu2Ge2", "space_group": "R-3m", "property": "band gap", "method": {"name": "HSE06, without phonons or spin–orbit coupling", "program": "dft", "known_error": "In our tests HSE06 closed several narrow gaps, of up to 0.3 eV, and an optical one of 0.75 eV. A zero can also be false where the real crystal has a lower symmetry."}, "structure": {"cell": {"a": 3.966, "c": 18.643}, "sites": [["Ni", "3a", 0, 0, 0], ["Ni", "6c", 0, 0, 0.2709], ["Cu", "6c", 0, 0, 0.1352], ["Ge", "6c", 0, 0, 0.4041]], "relaxed_in": "r²SCAN", "starting_structure": "a calculated one from the Alexandria database"}, "values": {"band_gap_eV": 0.0}, "ground_state": {"method": "r²SCAN", "program": "dft", "energy_above_hull_meV_per_atom": 64, "band_gap_eV": 0.0, "magnetic_order": "none"}, "run_times": {"this_property": ["HSE06 single point with band energies (7 atoms, 196 k-points, bands at 8 k-points): 29 s on 16 vCPUs (AMD EPYC)."]}}